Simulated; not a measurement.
{"formula": "BaPd4P2", "space_group": "P4_2/mnm", "property": "Bader charges", "method": {"name": "r²SCAN, with Bader's analysis of the density", "program": "our DFT code", "known_error": "In our tests on over 100 crystals, our DFT code's and VASP's mean charges of an element differed by 0.01 e in the median, and by about 0.3 e at most, in perchlorates, where our DFT code's match a calculation with all the electrons."}, "notes": ["A Bader charge is not an oxidation state: in a salt it's usually smaller, and in an alloy it also counts how the atoms share the space.", "Our own script averages the atoms' charges, and gives any maximum of the density on a bond between two like atoms of a non-metal or metalloid to those atoms.", "Electrons between the atoms, as in an electride, count as an atom's unless the density has a maximum there."], "caution": "The crystal's structure or ground state is in some doubt; see the notes after the results.", "values": {"mean_charges_e": {"Ba": 1.26, "Pd": -0.14, "P": -0.35}, "mean_basin_volumes_Å3": {"Ba": 22.5, "Pd": 17.1, "P": 16.6}}, "structure": {"cell": {"a": 8.271, "c": 3.63}, "sites": [["Ba", "2a", 0, 0, 0], ["Pd", "8i", 0.158, 0.598, 0], ["P", "4f", 0.2761, 0.2761, 0]], "relaxed_in": "r²SCAN", "starting_structure": "a guess, made by putting other elements into a known structure and scaling its cell"}, "ground_state": {"method": "r²SCAN", "program": "our DFT code", "energy_above_hull_meV_per_atom": 70, "magnetic_order": "none"}, "notes_on_the_results": {"notes": ["The remaining notes are on the crystal's structure and ground state.", "Another structure of this formula, one from Alexandria in space group Cmmm, lies 36 meV per atom below the crystal."]}, "run_times": {"this_property": ["Our DFT code, r²SCAN single point with Bader charges (14 atoms, 350 k-points): 63 s on 4 vCPUs (Intel Xeon)."]}}